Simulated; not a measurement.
{"material": "amorphous C₄₂H₂₉Si₂₉ at 2.321 g/cm³", "nominal_atomic_percent": {"C": 42.0, "H": 29.0, "Si": 29.0}, "how_its_cells_were_made": "Learned potentials (NEPs) cooled 6 melts of about 124 atoms (starting temperature 3400 to 4000 K) at 7.4 to 31 K/ps, at the stated density. Of several coolings of each, the amorphous one of lowest energy was annealed by the learned potential PET-MAD. The amorphous ones were 6 from the NEP fitted to PBEsol. VASP, in r²SCAN+rVV10 without spin, then relaxed each glass's atoms at 0 K. Springs hindered gas molecules from forming while it was hot. The density is an input. So fast a quench leaves far more dangling bonds than a real film has, and the composition may really crystallise or unmix.", "cell": "Number 4 of 6. One cell's values scatter about the glass's.", "atoms_in_the_cell": {"C": 52, "H": 36, "Si": 36}, "structure": {"method": "A learned potential's quench, last relaxed in r²SCAN+rVV10 by our DFT code.", "cubic_cell_side_angstrom": 10.615, "positions_angstrom": {"C": [[8.78, 5.88, 0.27], [6.33, 8.15, 0.48], [0.45, 2.24, 5.09], [0.25, 0.62, 7.84], [2.54, 2.1, 8.82], [10.02, 4.95, 5.14], [6.3, 1.41, 5.77], [2.08, 2.69, 2.58], [6.06, 0.13, 10.13], [4.74, 7.09, 7.4], [1.94, 5.91, 7.09], [2.51, 4.77, 4.38], [2.89, 8.31, 2.46], [6.02, 7.56, 9.77], [8.52, 3.68, 2.56], [5.02, 6.68, 4.08], [4.5, 2.59, 0.63], [3.4, 2.17, 5.75], [8.34, 0.68, 4.53], [6.72, 1.34, 2.27], [4.12, 10.02, 8.29], [9.79, 6.56, 7.96], [0.36, 8.24, 0.51], [6.29, 5.06, 0.88], [4.99, 4.62, 6.3], [3.01, 7.75, 9.98], [3.45, 5.46, 1.57], [8.96, 10.4, 9.92], [5.67, 7.97, 1.65], [7.92, 1.95, 7.48], [0.22, 7.37, 5.23], [10.6, 3.71, 7.79], [9.05, 10.49, 5.6], [8.02, 10.21, 6.79], [0.0, 2.31, 10.49], [7.57, 6.96, 6.08], [2.48, 0.07, 0.5], [5.3, 2.45, 8.32], [1.57, 10.13, 5.05], [4.03, 4.95, 9.27], [8.08, 6.53, 3.15], [7.01, 5.06, 8.5], [0.37, 5.6, 2.34], [7.34, 7.93, 8.99], [1.13, 5.42, 10.09], [7.54, 1.93, 5.02], [5.29, 3.69, 3.41], [6.94, 0.74, 7.01], [9.82, 8.13, 7.98], [7.61, 2.66, 10.4], [8.25, 2.71, 6.15], [0.97, 10.32, 8.7]], "H": [[4.5, 7.6, 6.47], [7.7, 3.67, 6.21], [10.55, 8.5, 7.26], [1.98, 7.01, 7.2], [0.73, 1.91, 0.55], [5.16, 10.26, 10.52], [4.71, 2.78, 3.62], [2.74, 2.16, 7.72], [4.44, 7.37, 4.71], [1.08, 9.59, 4.23], [10.43, 3.35, 0.15], [6.0, 8.65, 2.44], [2.09, 7.94, 3.12], [1.41, 0.33, 0.56], [9.28, 9.51, 5.15], [1.13, 4.39, 10.45], [6.74, 8.72, 4.21], [9.05, 0.94, 3.74], [3.29, 9.21, 2.93], [7.62, 0.0, 4.07], [2.3, 0.18, 4.58], [10.49, 2.16, 4.16], [0.65, 8.24, 5.69], [0.69, 6.5, 2.9], [9.23, 2.85, 2.44], [2.12, 9.4, 5.64], [6.04, 0.64, 2.77], [5.71, 0.7, 5.17], [10.49, 7.65, 4.23], [3.27, 1.1, 5.94], [3.72, 9.91, 7.26], [7.68, 0.8, 2.17], [4.01, 0.77, 2.67], [2.19, 7.81, 9.23], [1.06, 2.32, 2.44], [10.38, 8.69, 1.32]], "Si": [[10.01, 3.4, 6.09], [0.71, 2.37, 8.67], [2.68, 0.27, 9.24], [3.26, 1.51, 1.61], [9.02, 0.51, 8.05], [0.28, 0.59, 5.9], [4.0, 3.07, 9.47], [2.9, 5.89, 10.41], [9.4, 6.41, 6.09], [7.39, 9.43, 10.14], [2.18, 2.87, 4.6], [10.6, 6.32, 0.64], [7.02, 2.84, 3.4], [4.98, 2.74, 6.47], [7.94, 4.18, 0.82], [4.22, 6.99, 2.4], [4.46, 8.2, 8.87], [1.2, 5.72, 5.35], [2.03, 4.65, 2.57], [10.38, 9.13, 9.55], [5.74, 5.57, 9.78], [7.03, 3.14, 8.64], [5.58, 0.6, 8.38], [8.35, 6.24, 9.1], [6.16, 1.68, 0.56], [6.9, 7.23, 4.34], [4.45, 4.96, 4.56], [6.24, 5.91, 6.98], [9.38, 5.19, 3.36], [0.58, 5.35, 8.27], [9.02, 1.51, 10.43], [7.95, 8.41, 7.3], [2.23, 8.77, 0.76], [4.86, 4.18, 1.63], [7.42, 6.47, 1.52], [3.73, 5.51, 7.47]]}}, "density": {"method": "It's an input.", "g_per_cm3": 2.32}, "pressure": {"method": "The static pressure at that density, in r²SCAN+rVV10 by our DFT code.", "known_error": "It was within 1.5 GPa of VASP's in 19 films. It depends on the quench, and isn't a prediction of a deposited film's stress.", "gpa": -1.2}, "thermal_conductivity": {"method": "Calculated by the harmonic theory of Allen and Feldman, in r²SCAN+rVV10 without spin, by our plane-wave PAW DFT code. That relaxed the cell's atoms again at its volume, to 0.003 eV/Å, and found its force constants by perturbation theory, at 500 eV and the k-point (¼, ¼, ¼). They were interpolated to 4×4×4 wavevectors. The long-ranged forces of the Born charges are left out in this cell, where the filled and empty levels at that k-point, which may be a defect's, lie within 0.5 eV, and the levels there are smeared by 0.05 eV. A mode's diffusivity sums its couplings to the others by the heat flux, and we gave that sum's delta function a Gaussian's standard deviation of 1.9 meV, which is four spacings of the lower half of the modes. The modes have Bose–Einstein statistics, and the structure is frozen at every temperature. Anharmonicity, the long free paths of sound waves, any electrons' heat and a film's interfaces are left out.", "known_error": "It failed its check, and can read far too low. For 17 films of silicon nitride, silicon and carbon at room temperature, it gave a median 0.7 of the measured value, and 0.4 to 1.0 for eight in ten. It told them apart no better than one constant does. Hydrogenated silicon came out at a third of the measured value, and a bulk diamond-like carbon at under a tenth. Three carbon films read 0.8 to 1.5 at room temperature, and 0.4 to 0.9 at 100 K.", "cautions": ["Some of these results are doubtful; see the notes after them."], "at_300_k_w_per_m_k": 1.03, "along_x_y_and_z_at_300_k_w_per_m_k": [1.16, 0.914, 1.02], "by_temperature_w_per_m_k": {"100 K": 0.417, "150 K": 0.655, "200 K": 0.826, "250 K": 0.947, "300 K": 1.03, "400 K": 1.14, "500 K": 1.2, "600 K": 1.24}, "notes_on_the_results": {"cautions": ["In this cell, halving or doubling the Gaussian changes the value at 100 K by 20%."]}}, "run_times": ["r²SCAN+rVV10 relaxation, perturbation theory and Allen–Feldman sums in our DFT code (124 atoms): 504 s on 16 vCPUs (AMD EPYC)."]}